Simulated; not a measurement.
{"formula": "Fe2(SeO3)3", "space_group": "P6_3/m", "property": "relaxed structure and ground state", "method": {"name": "r²SCANh", "program": "dft", "in_general": "The crystal is relaxed with density functional theory in a plane-wave PAW code, using r²SCANh, a hybrid of r²SCAN with a tenth of exact exchange, with spin. DFT starts from a learned potential's guess (PET-MAD or PET-OMat) where that lies near the starting structure, and from the starting structure too where the guess goes far. A few collinear magnetic orders are tried wherever a moment survives, and the relaxation keeps the starting symmetry unless such an order lowers it. All this is at 0 K, for perfectly ordered crystals, without zero-point energy, spin–orbit coupling, a Hubbard U or long-range dispersion forces. Here r²SCAN relaxes each crystal first and searches its magnetic orders. r²SCANh then relaxes it again on a coarser k-mesh, and its energy is corrected to the usual mesh by the change that r²SCAN shows between the two. That leaves an error of about 2 meV per atom in an insulator, and up to 20 in a metal. Where both functionals give a crystal no moments and a gap of over 0.15 eV, and r²SCAN shows that the coarser mesh displaces its structure, that is corrected in the same way."}, "values": {"volume_Å3_per_atom": 14.23, "density_g_per_cm3": 4.11, "formation_energy_eV_per_atom": -1.155, "band_gap_eV": 3.23, "least_direct_gap_eV": 3.26, "magnetic_order": "antiferromagnetic", "net_spin_moment_μB_per_formula_unit": 0.0, "largest_atomic_spin_moment_μB": 3.94}, "structure": {"cell": {"a": 7.918, "c": 7.34}, "sites": [["Fe", "4f", "1/3", "2/3", 0.0464], ["Se", "6h", 0.3058, 0.033, 0.25], ["O", "6h", 0.1209, 0.5209, 0.25], ["O", "12i", 0.1781, 0.7585, 0.5711]], "relaxed_in": "r²SCANh", "starting_structure": "a measured one from the Crystallography Open Database", "before_relaxation": {"space_group": "P6_3/m", "cell": {"a": 7.872, "c": 7.326}, "sites": [["Fe", "4f", "1/3", "2/3", 0.0461], ["Se", "6h", 0.3037, 0.0338, 0.25], ["O", "6h", 0.1197, 0.5204, 0.25], ["O", "12i", 0.1794, 0.7627, 0.5707]]}}, "measured": ["Measured at an unlisted temperature: a = 7.872 Å and c = 7.326 Å (Kovrugin et al., The Journal of Physical Chemistry C, 2016; COD 1542288). The relaxed volume is 1.4% larger. In the measured cell, the relaxed fractional coordinates put every atom within 0.03 Å of its measured place."], "notes_on_the_results": {"notes": ["Relaxed Fe₂(SeO₃)₃: space group P6_3/m, 28 atoms in the primitive cell, 14.23 Å³ per atom, 4.11 g/cm³", "Neighbours: Fe has 6 O (3 at 1.92 and 3 at 2.11 Å) [FeO₆ octahedron, uneven bonds, angles 75 to 101°]. Se has 3 O (2 at 1.68 and 1 at 1.72 Å) [SeO₃ trigonal pyramid]. O1 has 1 Se at 1.72 Å and 2 Fe at 2.11 Å. O2 has 1 Se at 1.68 Å and 1 Fe at 1.92 Å (Se–O–Fe 145°). The shortest Fe–Fe distance is 2.99 Å.", "Formation energy: −1.155 eV per atom, from ferromagnetic bcc Fe (space group Im-3m), trigonal Se (space group P3_121) and O₂ molecules.", "Magnetism: antiferromagnetic, with no net moment. Spins are opposed in all of the Fe–Fe pairs at 2.99 Å. The spins form alternating (111) layers, 1.7 Å apart. The moments within atomic spheres, whose radii are about 0.4 of each atom's shortest bond and so grow with it, are Fe ±3.94, O2 ±0.09 μB. r²SCAN searched the magnetic orders from 12 collinear starts, and its best with opposed spins was then relaxed in r²SCANh, as were parallel spins. In r²SCANh it lies 24 meV per Fe below them. In r²SCAN itself, the best order with opposed spins lies 40 meV per Fe below parallel spins.", "r²SCAN had relaxed the crystal to 14.32 Å³ per atom.", "Band gap (r²SCANh): 3.23 eV, indirect, from a point near k = (0.19, 0.11, 0.16) to Γ. At their nearest, the two edges' k-points lie 0.28 Å⁻¹ apart. The least direct gap is 3.26 eV, at a point near k = (0.16, 0.08, 0.11). On this structure r²SCAN's gap is 1.98 eV, and its least direct gap is 2.01 eV. Here k is in the reciprocal axes of the conventional cell."]}, "run_times": {"this_calculation": ["The learned potential PET-OMat, first guess at the structure, which DFT may not use (28 atoms): 10 s on 4 vCPUs (AMD EPYC).", "r²SCAN single point, 18 runs: from 7 s (28 atoms, 3×3×3 k-mesh, light settings) to 98 s (28 atoms, 5×5×5 k-mesh, spin-polarised) on 4 vCPUs, summing to 11 min.", "r²SCAN single point, 3 runs (28 atoms, 5×5×5 k-mesh, spin-polarised): 9 to 23 s each on 16 vCPUs, summing to 46 s.", "r²SCAN relaxation, 2 runs (28 atoms, 3×3×3 k-mesh, spin-polarised): 14 s (7 steps) and 15 s (6 steps) on 16 vCPUs (Intel Xeon).", "r²SCANh single point, 2 runs (28 atoms, 3×3×3 k-mesh, spin-polarised): 38 to 67 s each on 32 vCPUs (AMD EPYC).", "PBEsol+U single point, 2 runs (28 atoms, 2×2×2 k-mesh, spin-polarised): 9 to 11 s each on 4 vCPUs.", "r²SCANh single point, 2 runs (28 atoms, 3×3×3 k-mesh, spin-polarised): 72 to 99 s each on 32 vCPUs (AMD EPYC).", "r²SCANh relaxation, 2 runs (28 atoms, 3×3×3 k-mesh, spin-polarised, 5 steps): 88 s to 1.9 min each on 32 vCPUs (AMD EPYC).", "r²SCAN single point with band energies, 3 runs (28 atoms, 5×5×5 k-mesh, spin-polarised): from 20 s (bands at 47 k-points) to 31 s (bands at 58 k-points) on 16 vCPUs (AMD EPYC), summing to 71 s.", "r²SCANh single point with band energies (28 atoms, 3×3×3 k-mesh, bands at 3 k-points, spin-polarised): 83 s on 16 vCPUs (AMD EPYC).", "Together these used 6.0 vCPU-hours."]}}